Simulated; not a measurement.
{"series": "dissociative adsorption, as the cover of the other sites changes (reaction: SiH₂Br₂(g) → SiH₂Br* + Br*; crystal: Si; face: (001)-2×1; at the two atoms of one dimer (bare Si and bare Si))", "what_changes": "the cover of the other sites", "about": "These values are gathered from the members' own records, and the series may have further members that aren't given here. A pair of members is compared in the methods that have both. The methods disagree on it if two put it in opposite orders, each by more than any stated margin, and it's otherwise too close to tell if one is within that margin. Signs are counted likewise. A percentage is null where the mean size is within the margin. Agreement between methods doesn't show that they're right.", "quantities": [{"quantity": "the barrier from the lowest earlier minimum on the surface to the saddle, in eV", "methods_and_checks": ["Plane-wave PAW DFT on slabs in VASP 6.6.1, with no zero-point terms. A learned potential proposed the structures, r²SCAN+rVV10 converged them, and any other method is a single point on those. This sort of step missed our check against measurements. Against 3 measured activation energies of hydrides' and HCl's sticking on Si(001) and Ge(001), with zero-point terms added and the lowest of our mechanisms for each, r²SCAN+rVV10 was off by 0.33 eV on average (98% of their mean size), and too low in each. On the same structures the error was 0.26 eV (77%) in HSE06-D3(BJ), 0.21 eV (62%) in rev-vdW-DF2, 0.19 eV (57%) in RPBE. An apparent activation energy of sticking is only a rough measure of the saddle's energy from the gas. These checks, and any counts of repeated searches, are from calculations in our DFT code, another code. On our DFT code's structures for 81 cases, VASP's barriers and energies differed from that code's by a mean 0.016 eV in r²SCAN+rVV10 (1.4% of their mean size), by 0.009 eV or less in HSE06-D3(BJ) and RPBE (under 1%), and by 0.031 eV in rev-vdW-DF2 (3%). In the 38 quickest of 64 cases that were repeated whole, r²SCAN+rVV10's values differed by a median 0.013 eV (1%). But three of those searches ended with another path or site, and had values up to fourfold, or 1.5 eV, apart. RPBE has no dispersion term, so can put a state that dispersion binds, as it does a large adsorbed molecule, far too high. The methods' agreement is therefore also counted without it. A value “on a cluster” is a hybrid's on the slab, corrected to the named method on a cluster that is cut from it, and so isn't independent of that hybrid's."], "members": [{"member": "Cl", "r²SCAN+rVV10": 0.1, "HSE06-D3(BJ)": 0.08, "rev-vdW-DF2": 0.11, "RPBE": 0.11, "ωB97M-V on a cluster": 0.19}, {"member": "H", "r²SCAN+rVV10": 0.02, "HSE06-D3(BJ)": -0.01, "rev-vdW-DF2": 0.03, "RPBE": 0.04, "ωB97M-V on a cluster": 0.06}], "agreement": {"margin": 0.03, "all methods but RPBE and ωB97M-V on a cluster": {"on_each_member's_sign": {"agree": 1, "disagree": 0, "too_close_to_tell": 1}, "on_each_pair's_order": {"agree": 1, "disagree": 0}}, "all methods": {"on_each_member's_sign": {"agree": 1, "disagree": 0, "too_close_to_tell": 1}, "on_each_pair's_order": {"agree": 1, "disagree": 0}}, "HSE06-D3(BJ) against r²SCAN+rVV10": {"on_each_member's_sign": {"agree": 1, "disagree": 0, "too_close_to_tell": 1}, "on_each_pair's_order": {"agree": 1, "disagree": 0}, "mean_difference": -0.025, "mean_absolute_difference_as_percent_of_the_mean_size": 41.7, "mean_absolute_difference_in_changes_between_members_as_percent_of_their_mean_size": 12.5}, "rev-vdW-DF2 against r²SCAN+rVV10": {"on_each_member's_sign": {"agree": 1, "disagree": 0, "too_close_to_tell": 1}, "on_each_pair's_order": {"agree": 1, "disagree": 0}, "mean_difference": 0.01, "mean_absolute_difference_as_percent_of_the_mean_size": 16.7, "mean_absolute_difference_in_changes_between_members_as_percent_of_their_mean_size": 0.0}, "RPBE against r²SCAN+rVV10": {"on_each_member's_sign": {"agree": 1, "disagree": 0, "too_close_to_tell": 1}, "on_each_pair's_order": {"agree": 1, "disagree": 0}, "mean_difference": 0.015, "mean_absolute_difference_as_percent_of_the_mean_size": 25.0, "mean_absolute_difference_in_changes_between_members_as_percent_of_their_mean_size": 12.5}, "ωB97M-V on a cluster against r²SCAN+rVV10": {"on_each_member's_sign": {"agree": 1, "disagree": 0, "too_close_to_tell": 1}, "on_each_pair's_order": {"agree": 1, "disagree": 0}, "mean_difference": 0.065, "mean_absolute_difference_as_percent_of_the_mean_size": 108.3, "mean_absolute_difference_in_changes_between_members_as_percent_of_their_mean_size": 62.5}}}, {"quantity": "the largest rise on the whole way from the reactants to the products, any desorption included, in eV", "methods_and_checks": ["Plane-wave PAW DFT on slabs in VASP 6.6.1, with no zero-point terms. A learned potential proposed the structures, r²SCAN+rVV10 converged them, and any other method is a single point on those. This sort of step missed our check against measurements. Against 3 measured activation energies of hydrides' and HCl's sticking on Si(001) and Ge(001), with zero-point terms added and the lowest of our mechanisms for each, r²SCAN+rVV10 was off by 0.33 eV on average (98% of their mean size), and too low in each. On the same structures the error was 0.26 eV (77%) in HSE06-D3(BJ), 0.21 eV (62%) in rev-vdW-DF2, 0.19 eV (57%) in RPBE. An apparent activation energy of sticking is only a rough measure of the saddle's energy from the gas. These checks, and any counts of repeated searches, are from calculations in our DFT code, another code. On our DFT code's structures for 81 cases, VASP's barriers and energies differed from that code's by a mean 0.016 eV in r²SCAN+rVV10 (1.4% of their mean size), by 0.009 eV or less in HSE06-D3(BJ) and RPBE (under 1%), and by 0.031 eV in rev-vdW-DF2 (3%). In the 38 quickest of 64 cases that were repeated whole, r²SCAN+rVV10's values differed by a median 0.013 eV (1%). But three of those searches ended with another path or site, and had values up to fourfold, or 1.5 eV, apart. RPBE has no dispersion term, so can put a state that dispersion binds, as it does a large adsorbed molecule, far too high. The methods' agreement is therefore also counted without it. A value “on a cluster” is a hybrid's on the slab, corrected to the named method on a cluster that is cut from it, and so isn't independent of that hybrid's."], "members": [{"member": "Cl", "r²SCAN+rVV10": 0.1, "HSE06-D3(BJ)": 0.08, "rev-vdW-DF2": 0.11, "RPBE": 0.11, "ωB97M-V on a cluster": 0.19}, {"member": "H", "r²SCAN+rVV10": 0.02, "HSE06-D3(BJ)": 0.0, "rev-vdW-DF2": 0.03, "RPBE": 0.08, "ωB97M-V on a cluster": 0.06}], "agreement": {"margin": 0.03, "all methods but RPBE and ωB97M-V on a cluster": {"on_each_member's_sign": {"agree": 1, "disagree": 0, "too_close_to_tell": 1}, "on_each_pair's_order": {"agree": 1, "disagree": 0}}, "all methods": {"on_each_member's_sign": {"agree": 1, "disagree": 0, "too_close_to_tell": 1}, "on_each_pair's_order": {"agree": 0, "disagree": 0, "too_close_to_tell": 1}}, "HSE06-D3(BJ) against r²SCAN+rVV10": {"on_each_member's_sign": {"agree": 1, "disagree": 0, "too_close_to_tell": 1}, "on_each_pair's_order": {"agree": 1, "disagree": 0}, "mean_difference": -0.02, "mean_absolute_difference_as_percent_of_the_mean_size": 33.3, "mean_absolute_difference_in_changes_between_members_as_percent_of_their_mean_size": 0.0}, "rev-vdW-DF2 against r²SCAN+rVV10": {"on_each_member's_sign": {"agree": 1, "disagree": 0, "too_close_to_tell": 1}, "on_each_pair's_order": {"agree": 1, "disagree": 0}, "mean_difference": 0.01, "mean_absolute_difference_as_percent_of_the_mean_size": 16.7, "mean_absolute_difference_in_changes_between_members_as_percent_of_their_mean_size": 0.0}, "RPBE against r²SCAN+rVV10": {"on_each_member's_sign": {"agree": 1, "disagree": 0, "too_close_to_tell": 1}, "on_each_pair's_order": {"agree": 0, "disagree": 0, "too_close_to_tell": 1}, "mean_difference": 0.035, "mean_absolute_difference_as_percent_of_the_mean_size": 58.3, "mean_absolute_difference_in_changes_between_members_as_percent_of_their_mean_size": 62.5}, "ωB97M-V on a cluster against r²SCAN+rVV10": {"on_each_member's_sign": {"agree": 1, "disagree": 0, "too_close_to_tell": 1}, "on_each_pair's_order": {"agree": 1, "disagree": 0}, "mean_difference": 0.065, "mean_absolute_difference_as_percent_of_the_mean_size": 108.3, "mean_absolute_difference_in_changes_between_members_as_percent_of_their_mean_size": 62.5}}}, {"quantity": "the saddle's energy from the gas, in eV", "methods_and_checks": ["Plane-wave PAW DFT on slabs in VASP 6.6.1, with no zero-point terms. A learned potential proposed the structures, r²SCAN+rVV10 converged them, and any other method is a single point on those. This sort of step missed our check against measurements. Against 3 measured activation energies of hydrides' and HCl's sticking on Si(001) and Ge(001), with zero-point terms added and the lowest of our mechanisms for each, r²SCAN+rVV10 was off by 0.33 eV on average (98% of their mean size), and too low in each. On the same structures the error was 0.26 eV (77%) in HSE06-D3(BJ), 0.21 eV (62%) in rev-vdW-DF2, 0.19 eV (57%) in RPBE. An apparent activation energy of sticking is only a rough measure of the saddle's energy from the gas. These checks, and any counts of repeated searches, are from calculations in our DFT code, another code. On our DFT code's structures for 81 cases, VASP's barriers and energies differed from that code's by a mean 0.016 eV in r²SCAN+rVV10 (1.4% of their mean size), by 0.009 eV or less in HSE06-D3(BJ) and RPBE (under 1%), and by 0.031 eV in rev-vdW-DF2 (3%). In the 38 quickest of 64 cases that were repeated whole, r²SCAN+rVV10's values differed by a median 0.013 eV (1%). But three of those searches ended with another path or site, and had values up to fourfold, or 1.5 eV, apart. RPBE has no dispersion term, so can put a state that dispersion binds, as it does a large adsorbed molecule, far too high. The methods' agreement is therefore also counted without it. A value “on a cluster” is a hybrid's on the slab, corrected to the named method on a cluster that is cut from it, and so isn't independent of that hybrid's."], "members": [{"member": "Cl", "r²SCAN+rVV10": -0.68, "HSE06-D3(BJ)": -0.92, "rev-vdW-DF2": -0.72, "RPBE": 0.11, "ωB97M-V on a cluster": -0.73}, {"member": "H", "r²SCAN+rVV10": -0.48, "HSE06-D3(BJ)": -0.68, "rev-vdW-DF2": -0.51, "RPBE": 0.08, "ωB97M-V on a cluster": -0.56}], "agreement": {"margin": 0.03, "all methods but RPBE and ωB97M-V on a cluster": {"on_each_member's_sign": {"agree": 2, "disagree": 0}, "on_each_pair's_order": {"agree": 1, "disagree": 0}}, "all methods": {"on_each_member's_sign": {"agree": 0, "disagree": 2}, "on_each_pair's_order": {"agree": 0, "disagree": 0, "too_close_to_tell": 1}}, "HSE06-D3(BJ) against r²SCAN+rVV10": {"on_each_member's_sign": {"agree": 2, "disagree": 0}, "on_each_pair's_order": {"agree": 1, "disagree": 0}, "mean_difference": -0.22, "mean_absolute_difference_as_percent_of_the_mean_size": 37.9, "mean_absolute_difference_in_changes_between_members_as_percent_of_their_mean_size": 20.0}, "rev-vdW-DF2 against r²SCAN+rVV10": {"on_each_member's_sign": {"agree": 2, "disagree": 0}, "on_each_pair's_order": {"agree": 1, "disagree": 0}, "mean_difference": -0.035, "mean_absolute_difference_as_percent_of_the_mean_size": 6.0, "mean_absolute_difference_in_changes_between_members_as_percent_of_their_mean_size": 5.0}, "RPBE against r²SCAN+rVV10": {"on_each_member's_sign": {"agree": 0, "disagree": 2}, "on_each_pair's_order": {"agree": 0, "disagree": 0, "too_close_to_tell": 1}, "mean_difference": 0.675, "mean_absolute_difference_as_percent_of_the_mean_size": 116.4, "mean_absolute_difference_in_changes_between_members_as_percent_of_their_mean_size": 115.0}, "ωB97M-V on a cluster against r²SCAN+rVV10": {"on_each_member's_sign": {"agree": 2, "disagree": 0}, "on_each_pair's_order": {"agree": 1, "disagree": 0}, "mean_difference": -0.065, "mean_absolute_difference_as_percent_of_the_mean_size": 11.2, "mean_absolute_difference_in_changes_between_members_as_percent_of_their_mean_size": 15.0}}}, {"quantity": "the adsorption energy, in eV", "methods_and_checks": ["Plane-wave PAW DFT on slabs in VASP 6.6.1, with no zero-point terms. A learned potential proposed the structures, r²SCAN+rVV10 converged them, and any other method is a single point on those. This sort of step missed our check against measurements. Against 3 measured activation energies of hydrides' and HCl's sticking on Si(001) and Ge(001), with zero-point terms added and the lowest of our mechanisms for each, r²SCAN+rVV10 was off by 0.33 eV on average (98% of their mean size), and too low in each. On the same structures the error was 0.26 eV (77%) in HSE06-D3(BJ), 0.21 eV (62%) in rev-vdW-DF2, 0.19 eV (57%) in RPBE. An apparent activation energy of sticking is only a rough measure of the saddle's energy from the gas. These checks, and any counts of repeated searches, are from calculations in our DFT code, another code. On our DFT code's structures for 81 cases, VASP's barriers and energies differed from that code's by a mean 0.016 eV in r²SCAN+rVV10 (1.4% of their mean size), by 0.009 eV or less in HSE06-D3(BJ) and RPBE (under 1%), and by 0.031 eV in rev-vdW-DF2 (3%). In the 38 quickest of 64 cases that were repeated whole, r²SCAN+rVV10's values differed by a median 0.013 eV (1%). But three of those searches ended with another path or site, and had values up to fourfold, or 1.5 eV, apart. RPBE has no dispersion term, so can put a state that dispersion binds, as it does a large adsorbed molecule, far too high. The methods' agreement is therefore also counted without it. A value “on a cluster” is a hybrid's on the slab, corrected to the named method on a cluster that is cut from it, and so isn't independent of that hybrid's."], "members": [{"member": "Cl", "r²SCAN+rVV10": -0.78, "HSE06-D3(BJ)": -1.0, "rev-vdW-DF2": -0.83, "RPBE": 0.0, "ωB97M-V on a cluster": -0.92}, {"member": "H", "r²SCAN+rVV10": -0.5, "HSE06-D3(BJ)": -0.67, "rev-vdW-DF2": -0.54, "RPBE": 0.04, "ωB97M-V on a cluster": -0.62}], "agreement": {"margin": 0.03, "all methods but RPBE and ωB97M-V on a cluster": {"on_each_member's_sign": {"agree": 2, "disagree": 0}, "on_each_pair's_order": {"agree": 1, "disagree": 0}}, "all methods": {"on_each_member's_sign": {"agree": 0, "disagree": 1, "too_close_to_tell": 1}, "on_each_pair's_order": {"agree": 1, "disagree": 0}}, "HSE06-D3(BJ) against r²SCAN+rVV10": {"on_each_member's_sign": {"agree": 2, "disagree": 0}, "on_each_pair's_order": {"agree": 1, "disagree": 0}, "mean_difference": -0.195, "mean_absolute_difference_as_percent_of_the_mean_size": 30.5, "mean_absolute_difference_in_changes_between_members_as_percent_of_their_mean_size": 17.9}, "rev-vdW-DF2 against r²SCAN+rVV10": {"on_each_member's_sign": {"agree": 2, "disagree": 0}, "on_each_pair's_order": {"agree": 1, "disagree": 0}, "mean_difference": -0.045, "mean_absolute_difference_as_percent_of_the_mean_size": 7.0, "mean_absolute_difference_in_changes_between_members_as_percent_of_their_mean_size": 3.6}, "RPBE against r²SCAN+rVV10": {"on_each_member's_sign": {"agree": 0, "disagree": 1, "too_close_to_tell": 1}, "on_each_pair's_order": {"agree": 1, "disagree": 0}, "mean_difference": 0.66, "mean_absolute_difference_as_percent_of_the_mean_size": 103.1, "mean_absolute_difference_in_changes_between_members_as_percent_of_their_mean_size": 85.7}, "ωB97M-V on a cluster against r²SCAN+rVV10": {"on_each_member's_sign": {"agree": 2, "disagree": 0}, "on_each_pair's_order": {"agree": 1, "disagree": 0}, "mean_difference": -0.13, "mean_absolute_difference_as_percent_of_the_mean_size": 20.3, "mean_absolute_difference_in_changes_between_members_as_percent_of_their_mean_size": 7.1}}}, {"quantity": "the reaction energy, in eV", "methods_and_checks": ["Plane-wave PAW DFT on slabs in VASP 6.6.1, with no zero-point terms. A learned potential proposed the structures, r²SCAN+rVV10 converged them, and any other method is a single point on those. This sort of step missed our check against measurements. Against 3 measured activation energies of hydrides' and HCl's sticking on Si(001) and Ge(001), with zero-point terms added and the lowest of our mechanisms for each, r²SCAN+rVV10 was off by 0.33 eV on average (98% of their mean size), and too low in each. On the same structures the error was 0.26 eV (77%) in HSE06-D3(BJ), 0.21 eV (62%) in rev-vdW-DF2, 0.19 eV (57%) in RPBE. An apparent activation energy of sticking is only a rough measure of the saddle's energy from the gas. These checks, and any counts of repeated searches, are from calculations in our DFT code, another code. On our DFT code's structures for 81 cases, VASP's barriers and energies differed from that code's by a mean 0.016 eV in r²SCAN+rVV10 (1.4% of their mean size), by 0.009 eV or less in HSE06-D3(BJ) and RPBE (under 1%), and by 0.031 eV in rev-vdW-DF2 (3%). In the 38 quickest of 64 cases that were repeated whole, r²SCAN+rVV10's values differed by a median 0.013 eV (1%). But three of those searches ended with another path or site, and had values up to fourfold, or 1.5 eV, apart. RPBE has no dispersion term, so can put a state that dispersion binds, as it does a large adsorbed molecule, far too high. The methods' agreement is therefore also counted without it. A value “on a cluster” is a hybrid's on the slab, corrected to the named method on a cluster that is cut from it, and so isn't independent of that hybrid's."], "members": [{"member": "Cl", "r²SCAN+rVV10": -2.42, "HSE06-D3(BJ)": -2.63, "rev-vdW-DF2": -2.26, "RPBE": -1.24, "ωB97M-V on a cluster": -2.51}, {"member": "H", "r²SCAN+rVV10": -2.6, "HSE06-D3(BJ)": -2.81, "rev-vdW-DF2": -2.46, "RPBE": -1.75, "ωB97M-V on a cluster": -2.7}], "agreement": {"margin": 0.03, "all methods but RPBE and ωB97M-V on a cluster": {"on_each_member's_sign": {"agree": 2, "disagree": 0}, "on_each_pair's_order": {"agree": 1, "disagree": 0}}, "all methods": {"on_each_member's_sign": {"agree": 2, "disagree": 0}, "on_each_pair's_order": {"agree": 1, "disagree": 0}}, "HSE06-D3(BJ) against r²SCAN+rVV10": {"on_each_member's_sign": {"agree": 2, "disagree": 0}, "on_each_pair's_order": {"agree": 1, "disagree": 0}, "mean_difference": -0.21, "mean_absolute_difference_as_percent_of_the_mean_size": 8.4, "mean_absolute_difference_in_changes_between_members_as_percent_of_their_mean_size": 0.0}, "rev-vdW-DF2 against r²SCAN+rVV10": {"on_each_member's_sign": {"agree": 2, "disagree": 0}, "on_each_pair's_order": {"agree": 1, "disagree": 0}, "mean_difference": 0.15, "mean_absolute_difference_as_percent_of_the_mean_size": 6.0, "mean_absolute_difference_in_changes_between_members_as_percent_of_their_mean_size": 11.1}, "RPBE against r²SCAN+rVV10": {"on_each_member's_sign": {"agree": 2, "disagree": 0}, "on_each_pair's_order": {"agree": 1, "disagree": 0}, "mean_difference": 1.02, "mean_absolute_difference_as_percent_of_the_mean_size": 40.4, "mean_absolute_difference_in_changes_between_members_as_percent_of_their_mean_size": 183.3}, "ωB97M-V on a cluster against r²SCAN+rVV10": {"on_each_member's_sign": {"agree": 2, "disagree": 0}, "on_each_pair's_order": {"agree": 1, "disagree": 0}, "mean_difference": -0.095, "mean_absolute_difference_as_percent_of_the_mean_size": 3.8, "mean_absolute_difference_in_changes_between_members_as_percent_of_their_mean_size": 5.6}}}]}